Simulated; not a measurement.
{"formula": "Li4(OH)3Br", "space_group": "P2_1/m", "property": "lattice thermal conductivity", "of": {"temperature_K": 300}, "method": {"name": "the phonons' Boltzmann equation with three-phonon, four-phonon and isotope scattering, and wave-like tunnelling between branches, on forces from r²SCAN", "program": "The DFT code, phono3py 4.13 and FourPhonon 1.3, with our own scripts for the force constants", "known_error": "In our tests near 300 K, some in PBEsol, crystals that were too anharmonic for this method or had imaginary modes came out at 0.3 to 4 times the measured value."}, "notes": ["An element's sites are numbered in the order in which the structure lists them.", "Wavevectors q are in the reciprocal axes of the conventional cell.", "The remaining notes are on the crystal's structure and ground state.", "The gap in r²SCAN is typically 20 to 30% too narrow, by our tests."], "caution": "Some of these results are doubtful; see the notes after them.", "structure": {"cell": {"a": 5.385, "b": 7.536, "c": 6.489, "beta": 93.14}, "sites": [["Li", "2e", 0.0732, 0.25, 0.4226], ["Li", "2e", 0.4007, 0.25, 0.19], ["Li", "4f", 0.3503, 0.5216, 0.6339], ["O", "2e", 0.7543, 0.25, 0.2669], ["O", "4f", 0.2896, 0.0552, 0.3539], ["H", "2e", 0.8351, 0.25, 0.1378], ["H", "4f", 0.1948, 0.5301, 0.272], ["Br", "2e", 0.1704, 0.25, 0.8339]], "relaxed_in": "r²SCAN", "starting_structure": "a measured one from the Crystallography Open Database"}, "values": {"conductivity_W_per_m_K": null}, "ground_state": {"method": "r²SCAN", "program": "dft", "energy_above_hull_meV_per_atom": 0, "magnetic_order": "none"}, "notes_on_the_results": {"notes": ["The conductivity isn't settled, since the calculation gives its phonons a mean width of 10.3% of their frequencies, which is too wide for the method, whose limit is 8%. That width may be the method's error, since the crystal has stiff bonds, with phonons up to 3779 cm⁻¹, and where such bonds swing, as in a molecular ion, this method can overstate four-phonon scattering. Without four-phonon scattering, whose calculated rates are unsure once they are so high, the mean width would be 2.4%. The fitted force constants give no imaginary phonon.", "The solution itself came to 2.50 W/(m K), as a mean over directions. That and the figures below may be far off, and count as no values. In our tests, crystals that were too anharmonic mostly came out at 0.4 to 0.9 times their measured conductivities, but CuI at 4 times. The force constants were fitted to the forces in 70 randomly displaced supercells, with Born charges found by perturbation theory with r²SCAN.", "By direction, the solution came to 2.68 W/(m K) along a, 2.75 along b and 2.06 along c, and its principal values are 2.02, 2.74 and 2.75. The lowest lies 13° from c.", "The heat capacity is 2.28 MJ/(m³ K). In displacements as large as classical thermal motion's, the cubic forces are 26% of the harmonic ones. The strongest bonds set that figure, which says little of a loosely held atom. Over all the modes, most of which carry little heat, the phonons' widths are on average 10.3% of their frequencies, and would be 2.4% without four-phonon scattering. Four-phonon collisions make 24% of the scattering of those that carry the heat.", "Half of the heat is carried by phonons below 43 cm⁻¹, and nine tenths below 138, in a spectrum that reaches 3779 and whose widest gap runs from 809 to 3745. Half is carried by free paths of over 21 nm, in modes that hold 0.70% of the heat capacity. Half is carried by phonons that are faster than 2.1 km/s, and half by those that live longer than 8.2 ps. These medians follow whichever modes still carry the heat, so more scattering can raise them.", "By frequency, in steps of 50 cm⁻¹ from zero, the shares of the heat are 65, 17, 9, 3, 1 and 2%, with 4% above 300. By branch, counted from the lowest at each wavevector, the first 6 carry 25, 26, 23, 2, 3 and 2%, and the other 60 together 20%.", "These are the 8 modes with the largest shares of the heat on this mesh of 315 wavevectors, each with its number of equivalent wavevectors, its frequency, speed and lifetime, and their joint share: branch 3 at q = (1/9, 0, 0), ×2, 33 cm⁻¹, 4.4 km/s, 23 ps, 4.2%; branch 3 at q = (0, 0, 1/7), ×2, 32 cm⁻¹, 4.3 km/s, 19 ps, 3.7%; branch 1 at q = (0, 1/5, 0), ×2, 16 cm⁻¹, 2.1 km/s, 54 ps, 2.9%; branch 3 at q = (0, 1/5, 0), ×2, 37 cm⁻¹, 3.9 km/s, 13 ps, 2.6%; branch 3 at q = (0, 1/5, 1/7), ×4, 44 cm⁻¹, 3.4 km/s, 12 ps, 2.6%; branch 1 at q = (0, 0, 1/7), ×2, 13 cm⁻¹, 1.7 km/s, 92 ps, 2.6%; branch 3 at q = (1/9, 1/5, 0), ×4, 49 cm⁻¹, 3.7 km/s, 7.8 ps, 2.1%; branch 2 at q = (1/9, 1/5, 0), ×4, 28 cm⁻¹, 2.3 km/s, 19 ps, 2.0%. The modes nearest Γ also stand for the longer waves that the mesh misses, so their shares, and those of the lowest frequencies, depend on the mesh. The four-phonon rates are sampled at random, so the lifetime and share of a mode that is scattered mostly that way can be far off.", "It would be 25% higher without four-phonon scattering, the same with one isotope of each element, and 1% lower by relaxation times, which treat every collision as resisting the flow. Tunnelling between modes gives 31% of it, or 0.78 W/(m K), which is left out of the shares of the heat above. Our own correction for the longest sound waves, which phono3py's mesh samples poorly, gives 12% of the conductivity. In grains of 100 nm, whose walls scatter every phonon, it is 2.09 W/(m K), or 84% as much. That includes 0.78 W/(m K) of tunnelling, which was calculated again with the walls' scattering added to the modes' widths. Of the heat in those grains, tunnelling aside, half is carried below 49 cm⁻¹ and nine tenths below 182, and the lowest three branches carry 66%. With tunnelling, the conductivity within such a grain is 2.24 W/(m K) along a, 2.31 along b and 1.69 along c. Tunnelling isn't calculated again for the mean values without four-phonon scattering and with one isotope of each element, but is held at 0.78 W/(m K).", "By the fitted force constants, the lowest optical mode at Γ is 64 cm⁻¹, moving the atoms mostly along a, with 99% of its kinetic energy on Br; and the lowest mode of the waves that double the cell, at q = (0, 0, 1/2), is 29 cm⁻¹, moving the atoms mostly along b, with 59% of its kinetic energy on Br, 25% on O (18% on O2) and 15% on Li. Under 40 cm⁻¹ the fit can be off by tens of cm⁻¹, and can hide a weak instability. A mode can be low because its atoms are heavy, so these shares needn't show which atom is held most loosely.", "At 300 K its phonons are strongly damped. Heat then also shifts their frequencies, which is left out, and can change the value by a third or more. The widths and the four-phonon share may be too high, and the conductivity too low, since the crystal has stiff bonds, with phonons up to 3779 cm⁻¹, and where such bonds swing, as in a molecular ion, this method can overstate four-phonon scattering. Hydrogen's zero-point motion is large, and its effect on the force constants is left out. In our test, r²SCAN gave LiH 1.5 times its measured conductivity, and NaH 3 times a pressed pellet's.", "A separate calculation of its harmonic spectrum, by frozen waves, found no imaginary mode at its own wavevectors."]}, "run_times": {"this_property": ["Drawing of randomly displaced supercells: 3 s on 4 vCPUs (AMD EPYC).", "r²SCAN single point, 70 runs: from 6 s (88 atoms, 4 k-points) to 14 s (110 atoms, 2×2×2 k-mesh) on 16 vCPUs (AMD EPYC), summing to 11 min.", "r²SCAN single point, 4 runs (66 atoms, 4 k-points): 16 to 17 s each on 4 vCPUs (AMD EPYC), summing to 67 s.", "r²SCAN DFPT permittivity and Born charges with their ground state (22 atoms, 36 k-points, further k-points of its own for the field's response): 9 s on 16 vCPUs (AMD EPYC).", "phono3py and FourPhonon, phonon Boltzmann transport with three-phonon scattering and randomly sampled four-phonon processes, after a fit of force constants to given forces (22 atoms, 315 three-phonon q-points): 8.2 min on 16 vCPUs (AMD EPYC).", "Together these used 5.2 vCPU-hours."]}}